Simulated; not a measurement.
{"formula": "NiTiO3", "space_group": "R3c", "property": "phonon spectrum", "method": {"name": "harmonic phonons by finite displacements in r²SCAN+U", "program": "The DFT code for the forces and phonopy 4.13 for the interpolation, with our own scripts for the force constants and sums", "known_error": "In our tests of r²SCAN on magnetic insulators, mostly with a U, the highest optical frequency at Γ, without any longitudinal shift, was typically 1% from the measured one and at worst 35% (17 crystals), and the entropy, which lacks the spins' part, up to 22% too low (4)."}, "notes": ["The force constants are from frozen waves at 8 distinct wavevectors, on a superlattice that is at least 14 Å across.", "The LO–TO splitting is from Born charges and ε∞ found by perturbation theory with PBEsol+U, on the crystal as relaxed in PBEsol+U, with a U of 6.2 eV on Ni, so the longitudinal modes and the highest frequency are less sure than the rest.", "The sums over the modes are given whether or not the crystal survives to each temperature, and leave out anharmonicity, thermal expansion and the spins' part.", "An instability between the calculated wavevectors could be missed, as could a weak one to a uniform strain.", "The Debye temperature is that of a Debye spectrum with the same mean frequency, and can lie far from the usual one, which rests on the sound waves.", "The dispersion's lines are in the reciprocal axes of the conventional cell, and run from Γ up to the wave that doubles the primitive cell. A point with * is interpolated, which is least sure for the lowest branches, and can make a real mode imaginary. At ζ = 0 the longitudinal modes have their shift for that direction.", "Wavevectors q are in the reciprocal axes of the conventional cell.", "The remaining notes are on the crystal's structure and ground state.", "In our tests on oxides of divalent Mn or Ni, the gap in r²SCAN with a U was mostly too narrow, by up to 1.8 eV.", "r²SCAN+U can choose the wrong magnetic order, or give one to a crystal that really has none."], "caution": "The crystal's structure or ground state is in some doubt; see the notes after the results.", "structure": {"cell": {"a": 5.035, "c": 13.815}, "sites": [["Ni", "6a", 0, 0, 0], ["Ti", "6a", 0, 0, 0.2076], ["O", "18b", 0.0374, 0.3465, 0.2683]], "relaxed_in": "r²SCAN+U (U = 2.4 eV on Ni and 1.4 eV on Ti)", "starting_structure": "a calculated one from the Alexandria database"}, "values": {"has_imaginary_modes": false, "highest_frequency_cm-1": 774, "optical_frequencies_at_gamma_cm-1": [197, 217, 217, 238, 247, 247, 277, 277, 309, 309, 310, 339, 339, 375, 391, 391, 409, 432, 432, 441, 534, 571, 571, 589, 611, 611, 774], "frequencies_at_zone_boundary_cm-1": {"q = (0, 1/2, 1)": [139, 155, 165, 174, 182, 196, 208, 218, 235, 275, 293, 317, 318, 333, 353, 358, 380, 383, 392, 417, 455, 456, 472, 488, 540, 556, 600, 658, 757, 759], "q = (0, 0, 3/2)": [140, 140, 140, 140, 196, 196, 271, 271, 277, 277, 277, 277, 330, 330, 330, 330, 387, 387, 421, 421, 421, 421, 525, 525, 583, 583, 583, 583, 765, 765], "q = (1/2, 0, 1/2)": [146, 146, 155, 155, 185, 185, 265, 265, 276, 276, 294, 294, 314, 314, 340, 340, 382, 382, 399, 399, 440, 440, 478, 478, 577, 577, 646, 646, 762, 762]}, "dispersion_cm-1": {"(ζ, 0, 0)": {"ζ = 0": [0, 0, 0, 197, 217, 226, 238, 247, 256, 277, 288, 309, 309, 310, 339, 361, 375, 391, 409, 421, 432, 441, 501, 534, 571, 589, 607, 611, 772, 774], "ζ = 3/4": [115, 120, 169, 188, 188, 198, 221, 247, 261, 277, 297, 309, 313, 328, 338, 345, 386, 389, 400, 413, 443, 450, 482, 500, 558, 591, 605, 624, 760, 764], "ζ = 3/2": [139, 155, 165, 174, 182, 196, 208, 218, 235, 275, 293, 317, 318, 333, 353, 358, 380, 383, 392, 417, 455, 456, 472, 488, 540, 556, 600, 658, 757, 759]}, "(ζ, ζ, 0)": {"ζ = 0": [0, 0, 0, 197, 217, 226, 238, 247, 256, 277, 288, 309, 309, 310, 339, 361, 375, 391, 409, 421, 432, 441, 501, 534, 571, 589, 607, 611, 772, 774], "ζ = 1/3*": [148, 159, 161, 165, 169, 189, 207, 239, 277, 283, 288, 298, 320, 327, 358, 367, 376, 389, 396, 410, 429, 443, 472, 480, 547, 560, 645, 655, 754, 762], "ζ = 1/2": [139, 155, 165, 174, 182, 196, 208, 218, 235, 275, 293, 317, 318, 333, 353, 358, 380, 383, 392, 417, 455, 456, 472, 488, 540, 556, 600, 658, 757, 759]}, "(0, 0, ζ)": {"ζ = 0": [0, 0, 0, 197, 217, 217, 238, 247, 247, 277, 277, 309, 309, 339, 339, 375, 391, 391, 395, 409, 432, 432, 475, 534, 571, 571, 611, 611, 744, 774], "ζ = 3/4*": [66, 66, 135, 192, 192, 196, 232, 262, 262, 289, 289, 302, 302, 342, 346, 346, 385, 399, 399, 405, 431, 431, 498, 534, 571, 571, 602, 602, 752, 773], "ζ = 3/2": [140, 140, 140, 140, 196, 196, 271, 271, 277, 277, 277, 277, 330, 330, 330, 330, 387, 387, 421, 421, 421, 421, 525, 525, 583, 583, 583, 583, 765, 765]}}, "density_of_states": {"bin_width_cm-1": 40, "percent_of_modes": [0, 1, 2, 5, 11, 6, 7, 12, 9, 10, 7, 7, 3, 3, 5, 4, 3, 0, 2, 4]}, "mean_frequency_cm-1": 375, "mean_frequency_by_element_cm-1": {"Ni": 221, "Ti": 317, "O": 447}, "debye_temperature_of_the_mean_frequency_K": 720, "widest_gap_cm-1": 85, "branch_groups": [{"branches": 28, "range_cm-1": [0, 659], "kinetic_energy_percent": {"O": 58, "Ni": 21, "Ti": 21}}, {"branches": 2, "range_cm-1": [744, 774], "kinetic_energy_percent": {"O": 87, "Ti": 12}}], "zero_point_energy_meV_per_atom": 69.8, "vibrational_free_energy_meV_per_atom": {"50 K": 70, "100 K": 69, "200 K": 63, "298 K": 49, "600 K": -28, "1000 K": -185}, "vibrational_entropy_J_per_K_mol_atoms": {"50 K": 0.4, "100 K": 2.8, "200 K": 9.9, "298 K": 16.6, "600 K": 31.4, "1000 K": 43.6}, "isochoric_heat_capacity_J_per_K_mol_atoms": {"50 K": 1.4, "100 K": 6.2, "200 K": 14.5, "298 K": 18.8, "600 K": 23.1, "1000 K": 24.2}, "isochoric_specific_heat_at_298_K_J_per_g_K": 0.608, "mean_on_site_force_constant_N_per_m": {"Ni": 195, "Ti": 354, "O": 212}, "rms_displacement_along_one_axis_at_298_K_Å": {"Ni": 0.065, "Ti": 0.06, "O": 0.071}, "rms_displacement_along_one_axis_at_0_K_Å": {"Ni": 0.039, "Ti": 0.038, "O": 0.053}, "rms_displacement_by_axis_at_298_K_Å": {"Ni": {"c": 0.066, "perpendicular to c": 0.065}, "Ti": {"c": 0.058, "perpendicular to c": 0.061}, "O": {"c": 0.072, "perpendicular to c": 0.07}}}, "measured": ["Measured on NiTiO3 (R-3): heat capacity 19.85 J/(K·mol of atoms) (298 K).", "Measured on NiTiO3 (R-3): heat capacity 99.25 J/(mol K), or 19.85 J/(K·mol of atoms) (298 K).", "Measured on NiTiO3 (R-3): heat capacity 99.3 J/(mol K) (298 K).", "Measured on TiNiO3 (R-3): highest zone-centre phonon 705 cm⁻¹ (powder, Raman spectroscopy).", "Measured on TiNiO3 (R-3): standard entropy 90.9 J/(mol K) (polycrystal, 298.15 K, heat-pulse calorimetry).", "Measured on NiTiO3 (R-3): standard entropy 85.8 J/(mol K) (298 K)."], "ground_state": {"method": "r²SCAN+U", "program": "dft", "energy_above_hull_meV_per_atom": 10, "magnetic_order": "antiferromagnetic"}, "notes_on_the_results": {"notes": ["The optical frequencies at Γ are without the shift of the longitudinal modes, which takes none above the highest.", "The zone's boundary is listed only where a wave doubles the cell. The softest mode there has 48% of its kinetic energy on Ni, 31% on Ti and 21% on O.", "The forces are those of its calculated antiferromagnetic order at 0 K.", "The remaining notes are on the crystal's structure and ground state.", "The crystal lies 10 meV per atom above another structure of this formula, a measured one (COD 9007389) in space group R-3."]}, "run_times": {"this_property": ["r²SCAN+U single point (10 atoms, 256 k-points, spin-polarised): 20 s on 4 vCPUs (AMD EPYC).", "r²SCAN+U single point, 105 runs (spin-polarised): from 12 s (10 atoms, 256 k-points) to 1.8 min (40 atoms, 64 k-points) on 16 vCPUs, summing to 95 min.", "PBEsol+U single point, 2 runs (10 atoms, spin-polarised): 10 s (108 k-points) and 19 s (432 k-points) on 4 vCPUs (AMD EPYC).", "PBEsol+U relaxation (10 atoms, 108 k-points, spin-polarised, 5 steps): 14 s on 4 vCPUs (AMD EPYC).", "PBEsol+U single point with band energies (10 atoms, 432 k-points, bands at 91 k-points, spin-polarised): 11 s on 16 vCPUs (AMD EPYC).", "PBEsol+U single point with band energies, 2 runs (10 atoms, 432 k-points, spin-polarised): 25 s (bands at 60 k-points) and 26 s (bands at 77 k-points) on 4 vCPUs (AMD EPYC).", "PBEsol+U DFPT permittivity and Born charges with their ground state (10 atoms, 162 k-points, spin-polarised): 2.1 min on 16 vCPUs (AMD EPYC).", "phonopy, phonon spectrum and thermal properties from given force constants (10 atoms): 3 s on 4 vCPUs (Intel Xeon).", "phonopy, phonon density of states from given force constants (10 atoms): 2 s on 4 vCPUs (Intel Xeon).", "phonopy, phonon dispersion from given force constants (10 atoms): 1 s on 4 vCPUs (Intel Xeon).", "Together these used 26 vCPU-hours."]}}